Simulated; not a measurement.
{"title": "The residual resistivity of TaN (WC type) with O on sites of N, 5.9 for each 100 of all its sites, which is 12% of its N sites: a null result", "composition, at.%": {"Ta": 50.0, "N": 44.1, "O": 5.9}, "the perfect crystal": "TaN (WC type), P-6m2 (187)", "series": ["The residual resistivity of TaN (WC type) with O on sites of N", "The residual resistivity of TaN (WC type) with defects, about 6 for each 100 of all the crystal's sites", "The residual resistivity of nitrides with O on sites of N, about 6 for each 100 of all the crystal's sites"], "method": "The Kubo–Greenwood formula, summed by our own script on the levels and velocities of plane-wave PAW DFT in VASP 6.6.1, in r²SCAN, PBEsol and LDA, all on structures that PBEsol relaxed at 520 eV on 2×2×2 k-points. Each method has one self-consistent run on each cell, on 8 other inequivalent k-points, at 400 eV, with a Gaussian smearing of 0.1 eV and the PBE PAW datasets N, O and Ta. The runs have no spin, and no moments were tried. A periodic cell conducts perfectly by itself, so each one's conductivity, as a mean over directions, was summed with an added scattering rate η of 0.1 to 0.5 eV (a Lorentzian's half width), and fitted to 1/(ρ + aη) + cη. The result is the cells' mean ρ, and the extrapolation is our own. The atoms are at rest, so it leaves out phonons, as well as grain boundaries, surfaces, spin–orbit coupling and localisation beyond the cell.", "structures found by": "Three supercells of different shapes each had 102 Ta and 102 N sites. In each, 12 random N atoms were replaced by O. Each cell was shaken and relaxed on the learned potential PET-MAD, and PBEsol then relaxed its atoms and its cell. The disorder is frozen in, and wasn't annealed. We didn't calculate whether the crystal would hold so much, or would hold it in this form, so a real film may instead have other defects, clusters or a second phase.", "our tests": "We compared about 680 of our results with about 3 defects for each 100 sites, in PBEsol, with the dilute limit by another method and program, which they needn't match exactly. In hosts with ample carriers, about 530 defects with no spin gave a median of 0.99 times that limit, with four fifths between 0.78 and 1.22 times, and all between 0.3 and 2.5. Another 70 weak scatterers, whose limit is under 5 µΩ·cm, gave 0.8 to 2.3 times, and 34 that were run with spin 0.2 to 1.9. In semimetals and other hosts with few carriers, 46 gave 0.1 to 3.3 times. That leaves out the cases that we call unresolved and ten whose guests lay in another place, and no larger amount was compared. The functionals share these errors, so their spread is no bound on them.", "lab check": "This method narrowly passed its lab check on crystals. r²SCAN (or PBEsol, for three with moments) was off by a factor of 1.32 on average, where our limit for passing is 1.35, against the measured residual resistivities of 21 crystals with 2 to 26% of vacancies or solutes. It gave 0.6 to 1.3 times the measured value, but 3.5 times for one nitride whose perfect crystal is unstable. It put in the right order all ten pairs that differ only in amount, and whose measured values differ by over 20%. None had interstitials or exchanged atoms, and none was of NiAl, TiN, Ru, Mo, Rh or Ir.", "results": {"r²SCAN": {"the residual resistivity, in µΩ·cm": null, "what the fit gave, which isn't to be taken as the resistivity, µΩ·cm": 20.7, "the same for the perfect crystal, which should give zero, µΩ·cm": 268.8, "states at the Fermi level, per eV and atom": 0.16}, "PBEsol": {"the residual resistivity, in µΩ·cm": null, "what the fit gave, which isn't to be taken as the resistivity, µΩ·cm": 19.4, "the same for the perfect crystal, which should give zero, µΩ·cm": 179.2, "states at the Fermi level, per eV and atom": 0.19, "the perfect crystal's states there": 0.033}, "LDA": {"the residual resistivity, in µΩ·cm": null, "what the fit gave, which isn't to be taken as the resistivity, µΩ·cm": 18.9, "the same for the perfect crystal, which should give zero, µΩ·cm": 178.3, "states at the Fermi level, per eV and atom": 0.19, "the perfect crystal's states there": 0.033}}, "each element's rough share of the states at the Fermi level within the atoms' spheres, in r²SCAN, %": {"Ta": 93, "N": 5, "O": 2}, "the relaxed cells, in PBEsol": {"density, g/cm³": 15.2, "the perfect crystal's density, g/cm³": 15.2, "swelling over the perfect crystal with as many sites, % by volume (unsure by 0.5 points or more)": 0.3, "the largest principal strain of any cell against the perfect crystal, at equal volumes, % (unsure by up to 2 points)": 0.3, "rms move of the atoms from their sites, Å": 0.02, "shortest and typical distance from an atom of the first element to the nearest of the second, Å": {"O–O": [2.86, 2.91], "O–N": [2.86, 2.88], "O–Ta": [2.21, 2.23], "N–N": [2.87, 2.88], "N–Ta": [2.17, 2.2], "Ta–Ta": [2.82, 2.87]}}, "the first cell": {"vectors, Å": [[8.763, 0.002, -8.651], [5.844, 10.122, 5.767], [7.3, -7.589, 8.65]], "atoms, Å": [["N", 1.47, 0.84, 1.44], ["N", 7.31, -4.21, 7.22], ["N", 4.38, 0.83, -1.45], ["N", 4.38, 0.85, 1.43], ["N", 4.38, 0.84, 4.31], ["N", 10.22, -4.22, 4.33], ["N", 10.22, -4.21, 7.21], ["N", 2.93, 3.37, 1.44], ["N", 8.74, -1.7, 1.45], ["N", 8.73, -1.68, 4.33], ["N", 8.76, -1.68, 7.22], ["N", 7.31, 0.83, -4.33], ["N", 7.31, 0.84, -1.45], ["N", 7.3, 0.85, 1.43], ["N", 7.27, 0.85, 4.33], ["N", 7.28, 0.85, 7.22], ["N", 5.86, 3.37, 1.43], ["N", 4.4, 5.89, 4.32], ["N", 13.15, -4.21, 1.45], ["N", 13.15, -4.22, 4.33], ["N", 5.84, 3.37, -1.45], ["N", 11.67, -1.68, 1.46], ["N", 11.67, -1.68, 4.33], ["N", 11.68, -1.67, 7.21], ["N", 11.69, -1.68, 10.09], ["N", 10.24, 0.83, -4.33], ["N", 10.25, 0.83, -1.44], ["N", 10.21, 0.85, 1.44], ["N", 10.21, 0.86, 4.33], ["N", 10.21, 0.87, 7.22], ["N", 10.22, 0.86, 10.1], ["N", 8.77, 3.37, -1.45], ["N", 8.76, 3.36, 4.32], ["N", 8.76, 3.38, 7.21], ["N", 7.31, 5.9, 1.43], ["N", 7.31, 5.91, 4.31], ["N", 16.07, -4.21, 1.45], ["N", 8.78, 3.37, -4.33], ["N", 14.58, -1.67, -1.42], ["N", 14.61, -1.68, 1.46], ["N", 14.61, -1.68, 4.33], ["N", 14.61, -1.68, 7.2], ["N", 13.14, 0.85, 1.45], ["N", 13.14, 0.86, 4.33], ["N", 13.14, 0.87, 7.21], ["N", 13.15, 0.85, 10.09], ["N", 5.87, 8.44, 4.32], ["N", 11.71, 3.37, -4.34], ["N", 11.7, 3.36, -1.45], ["N", 11.67, 3.37, 1.44], ["N", 11.68, 3.4, 10.11], ["N", 10.23, 5.9, -1.45], ["N", 10.22, 5.9, 1.43], ["N", 10.23, 5.9, 4.31], ["N", 10.24, 5.89, 7.2], ["N", 2.92, -1.7, 1.42], ["N", 17.53, -1.68, 1.44], ["N", 17.54, -1.68, 4.32], ["N", 16.06, 0.85, 1.45], ["N", 16.07, 0.85, 4.33], ["N", 16.07, 0.85, 7.2], ["N", 8.77, 8.44, 1.43], ["N", 14.6, 3.38, -1.44], ["N", 14.6, 3.38, 1.45], ["N", 14.59, 3.37, 4.33], ["N", 14.59, 3.39, 7.21], ["N", 14.61, 3.38, 10.1], ["N", 8.77, -6.75, 7.21], ["N", 13.16, 5.9, -1.45], ["N", 13.14, 5.9, 1.43], ["N", 13.13, 5.9, 4.32], ["N", 7.28, -4.2, 4.34], ["N", 11.69, 8.43, 1.43], ["N", 5.83, -1.69, -1.46], ["N", 5.85, -1.7, 1.43], ["N", 19.0, 0.85, 4.33], ["N", 11.7, 8.43, -1.45], ["N", 17.53, 3.4, 1.45], ["N", 17.52, 3.39, 4.33], ["N", 17.53, 3.38, 7.21], ["N", 11.68, -6.74, 4.32], ["N", 16.08, 5.91, 1.44], ["N", 16.06, 5.91, 4.34], ["N", 10.2, -4.22, 1.45], ["N", 14.62, 8.42, -1.45], ["N", 8.78, -1.7, -4.33], ["N", 8.77, -1.7, -1.44], ["N", 20.46, 3.38, 4.33], ["N", 14.62, -6.75, 1.44], ["N", 13.14, -4.19, -1.42], ["O", 5.81, -1.7, 4.32], ["O", 5.84, 3.37, 4.32], ["O", 11.68, -1.67, -1.4], ["O", 8.76, 3.37, 1.42], ["O", 7.3, 5.9, 7.2], ["O", 13.13, 0.84, -1.42], ["O", 11.67, 3.37, 4.31], ["O", 11.69, 3.39, 7.22], ["O", 10.23, 5.94, 10.11], ["O", 8.77, 8.43, 4.31], ["O", 13.13, 5.89, 7.21], ["O", 11.71, -1.7, -4.34], ["Ta", 0.01, 0.0, 0.0], ["Ta", 5.86, -5.06, 5.81], ["Ta", 4.38, -2.54, 2.82], ["Ta", 10.23, -7.57, 5.74], ["Ta", 2.92, 0.02, 0.0], ["Ta", 2.93, 0.01, 2.85], ["Ta", 8.77, -5.07, 2.91], ["Ta", 8.76, -5.05, 5.78], ["Ta", 8.77, -5.06, 8.65], ["Ta", 7.3, -2.51, -0.03], ["Ta", 7.31, -2.52, 2.89], ["Ta", 7.31, -2.53, 5.8], ["Ta", 11.69, 10.12, -0.01], ["Ta", 5.84, 0.0, -2.9], ["Ta", 5.84, 0.0, -0.02], ["Ta", 5.83, 0.02, 2.85], ["Ta", 5.84, 0.02, 5.77], ["Ta", 4.38, 2.53, -0.01], ["Ta", 4.37, 2.52, 2.85], ["Ta", 10.23, -2.53, 11.53], ["Ta", 11.68, -5.05, 0.02], ["Ta", 11.68, -5.06, 2.89], ["Ta", 11.68, -5.06, 5.76], ["Ta", 10.19, -2.55, -2.88], ["Ta", 10.2, -2.54, 0.03], ["Ta", 10.21, -2.53, 2.9], ["Ta", 10.22, -2.52, 5.77], ["Ta", 10.22, -2.52, 8.65], ["Ta", 8.77, 0.0, -5.77], ["Ta", 8.77, -0.01, -2.89], ["Ta", 8.76, 0.0, 0.0], ["Ta", 8.75, 0.0, 2.89], ["Ta", 8.75, 0.0, 5.78], ["Ta", 8.76, 0.01, 8.66], ["Ta", 7.31, 2.53, -2.89], ["Ta", 7.29, 2.52, -0.03], ["Ta", 7.3, 2.51, 2.87], ["Ta", 7.31, 2.53, 5.79], ["Ta", 13.15, -2.53, 8.64], ["Ta", 5.85, 5.08, 2.85], ["Ta", 5.82, 5.07, 5.76], ["Ta", 14.61, -5.06, 0.02], ["Ta", 14.61, -5.06, 2.89], ["Ta", 13.16, -2.53, -2.83], ["Ta", 13.15, -2.53, 0.04], ["Ta", 13.14, -2.53, 2.9], ["Ta", 13.14, -2.52, 5.77], ["Ta", 11.67, 0.03, -2.9], ["Ta", 11.66, 0.01, 0.05], ["Ta", 11.68, 0.0, 2.9], ["Ta", 11.68, 0.02, 5.77], ["Ta", 11.68, 0.01, 8.65], ["Ta", 11.69, 0.01, 11.53], ["Ta", 10.23, 2.53, -5.77], ["Ta", 10.23, 2.53, -2.89], ["Ta", 10.24, 2.52, -0.03], ["Ta", 10.22, 2.51, 2.88], ["Ta", 10.18, 2.51, 5.77], ["Ta", 10.21, 2.53, 8.68], ["Ta", 16.07, -2.53, 5.76], ["Ta", 8.77, 5.08, -0.04], ["Ta", 8.76, 5.07, 2.88], ["Ta", 8.78, 5.05, 5.74], ["Ta", 8.77, 5.04, 8.65], ["Ta", 7.29, 7.58, 2.85], ["Ta", 7.29, 7.6, 5.75], ["Ta", 16.07, -2.52, 0.02], ["Ta", 16.07, -2.53, 2.89], ["Ta", 14.61, -0.01, 0.04], ["Ta", 14.61, 0.01, 2.9], ["Ta", 14.61, 0.01, 5.77], ["Ta", 14.61, 0.01, 8.64], ["Ta", 13.13, 2.54, -2.89], ["Ta", 13.14, 2.55, 0.02], ["Ta", 13.15, 2.52, 2.87], ["Ta", 13.17, 2.52, 5.77], ["Ta", 13.16, 2.53, 8.67], ["Ta", 13.15, 2.54, 11.54], ["Ta", 11.69, 5.06, -2.89], ["Ta", 11.68, 5.06, -0.01], ["Ta", 11.68, 5.07, 2.85], ["Ta", 11.66, 5.09, 5.74], ["Ta", 11.69, 5.07, 8.68], ["Ta", 10.23, 7.59, -0.02], ["Ta", 10.24, 7.58, 2.84], ["Ta", 10.24, 7.58, 5.76], ["Ta", 17.53, 0.01, 2.89], ["Ta", 17.53, 0.01, 5.76], ["Ta", 16.06, 2.54, 0.01], ["Ta", 16.07, 2.54, 2.89], ["Ta", 16.07, 2.54, 5.77], ["Ta", 16.07, 2.54, 8.65], ["Ta", 14.59, 5.05, 0.02], ["Ta", 14.6, 5.06, 2.88], ["Ta", 14.61, 5.05, 5.75], ["Ta", 13.15, 7.59, -2.89], ["Ta", 13.15, 7.59, -0.01], ["Ta", 13.14, 7.59, 2.87], ["Ta", 18.99, 2.54, 2.9], ["Ta", 18.99, 2.54, 5.77], ["Ta", 17.51, 5.07, 2.92], ["Ta", 16.06, 7.6, -0.01]]}, "notes_on_the_results": {"doubts": ["This method couldn't resolve the resistivity, so none is given. The perfect crystal should give zero, but on average over the functionals it gives over half as much as these cells, as the fit can take low transitions between a crystal's own bands for scattering."]}, "run_times": ["relaxations with the learned potential PET-MAD, and not DFT, 4 runs (204 atoms): 25 to 49 s each on 4 vCPUs (AMD EPYC).", "PBEsol relaxation, in VASP, 4 runs (204 atoms): 654 to 1,457 s each on 32 vCPUs (AMD EPYC).", "r²SCAN single point with optical matrix elements, in VASP, 6 runs (204 atoms): 961 to 1,634 s each on 32 vCPUs (AMD EPYC).", "PBEsol single point with optical matrix elements, in VASP, 6 runs (204 atoms): 705 to 1,752 s each on 32 vCPUs (AMD EPYC, Intel Xeon).", "LDA single point with optical matrix elements, in VASP, 6 runs (204 atoms): 591 to 1,319 s each on 32 vCPUs (AMD EPYC)."]}